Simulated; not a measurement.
{"formula": "Cs2SO4", "space_group": "Pnma", "property": "an error bar on a formation energy", "method": {"name": "BEEF-vdW's ensemble, starting from the crystal as relaxed in r²SCAN", "program": "VASP 6.6.1", "settings": {"compare": "elements"}, "run_in": "BEEF-vdW", "as_run": ["Energies in BEEF-vdW, by VASP. Each spread is one standard deviation over its ensemble of functionals, with the structures and densities held.", "The crystal was relaxed again in BEEF-vdW, and its volume grew by 8.9%."], "by_quantity": ["formation energy: BEEF-vdW, with its ensemble's spread"], "in_general": "The crystal, its elements and competing phases are relaxed in BEEF-vdW, a trained functional with an ensemble of variants (Wellendorff et al., 2012). Of our 124 nonmagnetic compounds, 65% had a measured enthalpy within one spread. BEEF-vdW's formation enthalpies were 0.18 eV per atom too shallow for insulators, 0.12 for carbides, nitrides and borides, and about right for intermetallics. The spread misses errors that all variants share, as in NiO. VASP gives the energies, their parts, forces and stresses, and ASE makes the ensemble's members from the parts. Our own scripts step the structures to their minima, take differences between phases, and work out the members' spread and shares."}, "notes": ["Energies in BEEF-vdW, by VASP. Each spread is one standard deviation over its ensemble of functionals, with the structures and densities held.", "It wasn't set against any competing phase."], "caution": "Some of these results are doubtful; see the notes after them.", "structure": {"cell": {"a": 8.279, "b": 6.259, "c": 10.961}, "sites": [["Cs", "4c", 0.0122, 0.25, 0.1983], ["Cs", "4c", 0.3263, 0.25, 0.9086], ["S", "4c", 0.2588, 0.25, 0.5828], ["O", "4c", 0.2027, 0.25, 0.4537], ["O", "4c", 0.4376, 0.25, 0.5881], ["O", "8d", 0.1949, 0.0561, 0.6449]], "relaxed_in": "r²SCAN", "starting_structure": "a measured one from the Crystallography Open Database"}, "values": {"formation_energy_in_BEEF-vdW_in_eV_per_atom": "-1.895 (relaxed again to a volume 9% larger than its ground state's)", "spread_of_the_formation_energy_over_BEEF-vdW's_ensemble_in_eV_per_atom": "0.147 (relaxed again to a volume 9% larger than its ground state's)"}, "notes_on_the_results": {"notes": ["The crystal was relaxed again in BEEF-vdW, and its volume grew by 8.9%.", "Formation energy: −1.895 eV per atom, with a spread of 0.147, from bcc Cs (space group Im-3m), orthorhombic S₈ (space group Fddd) and O₂ molecules.", "In BEEF-vdW the crystal relaxed again to a volume 9% larger than its ground state's. So a difference from a value for the ground state's structure may be partly the structure's."], "on_the_method": {"uncertainty_of_the_calculation": {"formation energy": "0.15 eV per atom"}}}, "run_times": {"this_calculation": ["VASP, BEEF-vdW single point, 2 runs (28 atoms): 55 s (12 k-points, light settings) and 3.5 min (36 k-points) on 32 vCPUs (AMD EPYC).", "The learned potential PET-OMat, finite-difference Hessian to precondition DFT's relaxation (28 atoms): 7 s on 4 vCPUs (AMD EPYC).", "VASP, BEEF-vdW relaxation (28 atoms, 12 k-points, 5 steps): 8.8 min on 32 vCPUs (AMD EPYC).", "VASP, BEEF-vdW single point with its error ensemble, 2 runs: 2.8 min (32 atoms, 32 k-points) and 3.7 min (28 atoms, 36 k-points) on 32 vCPUs (AMD EPYC).", "VASP, BEEF-vdW single point with its error ensemble, 2 runs: 15 s (1 atom, 10×10×10 k-mesh) and 4.4 min (2 atoms, 1 k-point, spin-polarised) on 16 vCPUs (AMD EPYC).", "Together these used 12 vCPU-hours."]}}